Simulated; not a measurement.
{"material": "amorphous Si₀.₆Be₀.₄O₁.₆ on GaN", "family": "amorphous insulators on GaN and silicon carbide", "design": {"channel": "GaN", "host": "Si", "guest": "Be", "share": 0.4, "nitrogen": 0}, "what": "one periodic stack of amorphous Si₀.₆Be₀.₄O₁.₆ and GaN(0001), with two interfaces", "formula": "Be20Ga120H18N120O89Si30", "method": "Quenched from the melt with the learned potential PET-MAD, and partly relaxed in r²SCAN with the channel's inner planes held. The barriers use this stack's line-up, HSE06 edges for the channel, and dielectric-dependent PBE0 edges for the vibrating glass. The channel is two mirrored halves, whose backs are capped with hydrogen and face each other across a gap.", "check_against_measurements": {"summary": "Barriers for holes were compared with 18 photoemission values from three groups, mostly of simple oxides on GaN. A change of insulator within one group's values was 0.63 eV off, against 1.03 eV for predicting no change, but among the metal oxides alone it was hardly better than predicting no change. Barriers for electrons failed the same check (1.6 eV off, no better than no change), and oxynitrides, the interface's own dipole and the other properties are unchecked.", "properties": {"barrier for holes": {"bar": "missed, with an error in a change of 0.63 eV, where 0.5 was allowed and predicting no change gives 1.03", "least_change_taken_as_resolved": "0.65 eV"}}, "failed": {"barrier for electrons": "an error in a change of 1.63 eV, against a bar of 0.50 and 1.60 for predicting no change"}}, "known_limit": "Against 12 measured cases on GaN and SiC, ten of this method's conduction edges were within about 0.8 eV, as often high as low. MgO's was about 3 eV too low, and that of an oxide of Al and Ti 1.5 eV too high. So a change in the barrier for electrons between insulators was no better than predicting none.", "caveats": ["By our own rule, a cell is partly crystallised if its cations' strongest Bragg peak is over half a perfect crystal's. Glassy ones have 0.15 to 0.4 of it, and some lie between.", "The hybrid's gaps of these glasses can miss those of real films by about 2 eV either way. Silica's is 9.9 eV against a measured 8.9 (Afanas'ev and Stesmans, 2000), and MgO's barriers on GaN are 2.3 eV for holes and 0.1 for electrons, against a measured 1.2 and 2.8 (Supardan and colleagues, 2019)."], "against_photoemission": "This very pair wasn't compared. In the check's SiO₂ on GaN, the barrier for holes is within 0.1 eV of the median of 2 series of measurements (whose values span 1.2 eV). This design may miss by another amount.", "quench_ps": 13.8, "partly_crystallised": false, "strongest_bragg_peak_of_the_cations": 0.176, "barriers_ev": {"electrons": 3.379, "holes": 2.735}, "r2scan_gap_at_one_k_point_ev": 2.056, "largest_force_left_ev_angstrom": 0.077, "structure_from_learned_potential": {"lattice_angstrom": [[9.567, 5.524, 0.0], [-9.567, 5.524, 0.0], [0.0, 0.0, 46.928]], "sites_fractional": [["Ga", 0.9996, 0.499, 0.5946], ["Ga", 0.1817, 0.8365, 0.6007], ["Ga", 0.9976, 0.9976, 0.5988], ["Ga", 0.1678, 0.3349, 0.5958], ["Ga", 0.338, 0.6665, 0.5982], ["Ga", 0.3384, 0.1762, 0.6013], ["Ga", 0.5056, 0.5064, 0.5944], ["Ga", 0.6725, 0.835, 0.5978], ["Ga", 0.505, 0.0003, 0.5963], ["Ga", 0.6569, 0.3217, 0.597], ["Ga", 0.8389, 0.6643, 0.5994], ["Ga", 0.8346, 0.1658, 0.5949], ["N", 0.1695, 0.6653, 0.5843], ["N", 0.3382, 0.009, 0.586], ["N", 0.1691, 0.1656, 0.5859], ["N", 0.3352, 0.5011, 0.5833], ["N", 0.5025, 0.8329, 0.5836], ["N", 0.4976, 0.3353, 0.5837], ["N", 0.6773, 0.6695, 0.5833], ["N", 0.834, 0.9995, 0.583], ["N", 0.6677, 0.1654, 0.5825], ["N", 0.8273, 0.4919, 0.5846], ["N", 0.0083, 0.8325, 0.5864], ["N", 0.0016, 0.3346, 0.5817], ["Ga", 0.1679, 0.6673, 0.5426], ["Ga", 0.3333, 0.0016, 0.5435], ["Ga", 0.1674, 0.1659, 0.5433], ["Ga", 0.3332, 0.5007, 0.542], ["Ga", 0.5006, 0.8331, 0.5425], ["Ga", 0.4988, 0.3326, 0.5423], ["Ga", 0.6691, 0.6678, 0.5423], ["Ga", 0.8332, 0.9994, 0.5421], ["Ga", 0.6668, 0.1666, 0.5417], ["Ga", 0.8317, 0.499, 0.5426], ["Ga", 0.0014, 0.833, 0.5439], ["Ga", 0.0001, 0.3335, 0.5413], ["N", 0.0, 0.5, 0.5289], ["N", 0.1667, 0.8333, 0.5289], ["N", 0.0, 0.0, 0.5289], ["N", 0.1667, 0.3333, 0.5289], ["N", 0.3333, 0.6667, 0.5289], ["N", 0.3333, 0.1667, 0.5289], ["N", 0.5, 0.5, 0.5289], ["N", 0.6667, 0.8333, 0.5289], ["N", 0.5, 0.0, 0.5289], ["N", 0.6667, 0.3333, 0.5289], ["N", 0.8333, 0.6667, 0.5289], ["N", 0.8333, 0.1667, 0.5289], ["Ga", 0.0, 0.5, 0.4872], ["Ga", 0.1667, 0.8333, 0.4872], ["Ga", 0.0, 0.0, 0.4872], ["Ga", 0.1667, 0.3333, 0.4872], ["Ga", 0.3333, 0.6667, 0.4872], ["Ga", 0.3333, 0.1667, 0.4872], ["Ga", 0.5, 0.5, 0.4872], ["Ga", 0.6667, 0.8333, 0.4872], ["Ga", 0.5, 0.0, 0.4872], ["Ga", 0.6667, 0.3333, 0.4872], ["Ga", 0.8333, 0.6667, 0.4872], ["Ga", 0.8333, 0.1667, 0.4872], ["N", 0.1667, 0.6667, 0.4736], ["N", 0.3333, 1.0, 0.4736], ["N", 0.1667, 0.1667, 0.4736], ["N", 0.3333, 0.5, 0.4736], ["N", 0.5, 0.8333, 0.4736], ["N", 0.5, 0.3333, 0.4736], ["N", 0.6667, 0.6667, 0.4736], ["N", 0.8333, 1.0, 0.4736], ["N", 0.6667, 0.1667, 0.4736], ["N", 0.8333, 0.5, 0.4736], ["N", 0.0, 0.8333, 0.4736], ["N", 1.0, 0.3333, 0.4736], ["Ga", 0.1667, 0.6667, 0.4319], ["Ga", 0.3333, 1.0, 0.4319], ["Ga", 0.1667, 0.1667, 0.4319], ["Ga", 0.3333, 0.5, 0.4319], ["Ga", 0.5, 0.8333, 0.4319], ["Ga", 0.5, 0.3333, 0.4319], ["Ga", 0.6667, 0.6667, 0.4319], ["Ga", 0.8333, 1.0, 0.4319], ["Ga", 0.6667, 0.1667, 0.4319], ["Ga", 0.8333, 0.5, 0.4319], ["Ga", 0.0, 0.8333, 0.4319], ["Ga", 1.0, 0.3333, 0.4319], ["N", 0.0, 0.5, 0.4182], ["N", 0.1667, 0.8333, 0.4182], ["N", 0.0, 0.0, 0.4182], ["N", 0.1667, 0.3333, 0.4182], ["N", 0.3333, 0.6667, 0.4182], ["N", 0.3333, 0.1667, 0.4182], ["N", 0.5, 0.5, 0.4182], ["N", 0.6667, 0.8333, 0.4182], ["N", 0.5, 0.0, 0.4182], ["N", 0.6667, 0.3333, 0.4182], ["N", 0.8333, 0.6667, 0.4182], ["N", 0.8333, 0.1667, 0.4182], ["Ga", 0.0, 0.5, 0.3765], ["Ga", 0.1667, 0.8333, 0.3765], ["Ga", 0.0, 0.0, 0.3765], ["Ga", 0.1667, 0.3333, 0.3765], ["Ga", 0.3333, 0.6667, 0.3765], ["Ga", 0.3333, 0.1667, 0.3765], ["Ga", 0.5, 0.5, 0.3765], ["Ga", 0.6667, 0.8333, 0.3765], ["Ga", 0.5, 0.0, 0.3765], ["Ga", 0.6667, 0.3333, 0.3765], ["Ga", 0.8333, 0.6667, 0.3765], ["Ga", 0.8333, 0.1667, 0.3765], ["N", 0.1667, 0.6667, 0.3629], ["N", 0.3333, 1.0, 0.3629], ["N", 0.1667, 0.1667, 0.3629], ["N", 0.3333, 0.5, 0.3629], ["N", 0.5, 0.8333, 0.3629], ["N", 0.5, 0.3333, 0.3629], ["N", 0.6667, 0.6667, 0.3629], ["N", 0.8333, 1.0, 0.3629], ["N", 0.6667, 0.1667, 0.3629], ["N", 0.8333, 0.5, 0.3629], ["N", 0.0, 0.8333, 0.3629], ["N", 1.0, 0.3333, 0.3629], ["H", 0.3333, 1.0, 0.3411], ["H", 0.1667, 0.1667, 0.3411], ["H", 0.3333, 0.5, 0.3411], ["H", 0.5, 0.8333, 0.3411], ["H", 0.6667, 0.6667, 0.3411], ["H", 0.6667, 0.1667, 0.3411], ["H", 0.8333, 0.5, 0.3411], ["H", 0.0, 0.8333, 0.3411], ["H", 1.0, 0.3333, 0.3411], ["Ga", 0.9953, 0.5002, 0.996], ["Ga", 0.1647, 0.83, 0.0004], ["Ga", 0.0194, 0.0007, 0.9976], ["Ga", 0.1714, 0.3363, 0.0003], ["Ga", 0.3295, 0.6669, 0.0038], ["Ga", 0.3359, 0.1633, 0.9961], ["Ga", 0.4966, 0.5062, 0.0031], ["Ga", 0.6681, 0.8395, 0.0026], ["Ga", 0.4938, 0.9974, 0.0042], ["Ga", 0.6407, 0.3146, 0.9987], ["Ga", 0.8245, 0.6667, 0.9995], ["Ga", 0.8377, 0.1722, 0.9977], ["N", 0.1596, 0.6628, 0.0145], ["N", 0.3269, 0.9984, 0.0148], ["N", 0.1722, 0.1706, 0.0134], ["N", 0.3317, 0.5027, 0.0161], ["N", 0.5002, 0.832, 0.0159], ["N", 0.4929, 0.339, 0.0143], ["N", 0.6633, 0.671, 0.0154], ["N", 0.8438, 0.0045, 0.0103], ["N", 0.6678, 0.1642, 0.0135], ["N", 0.8199, 0.4914, 0.0096], ["N", 0.9952, 0.8268, 0.0134], ["N", 0.0019, 0.3375, 0.012], ["Ga", 0.1646, 0.6659, 0.0554], ["Ga", 0.3313, 0.0004, 0.0556], ["Ga", 0.1684, 0.1674, 0.0546], ["Ga", 0.333, 0.4997, 0.0566], ["Ga", 0.5, 0.8326, 0.0568], ["Ga", 0.4985, 0.3332, 0.0553], ["Ga", 0.6664, 0.6668, 0.0563], ["Ga", 0.8366, 0.002, 0.0542], ["Ga", 0.6681, 0.1674, 0.0552], ["Ga", 0.8317, 0.4985, 0.0535], ["Ga", 0.9994, 0.8328, 0.0549], ["Ga", 0.001, 0.335, 0.0542], ["N", 0.0, 0.5, 0.069], ["N", 0.1667, 0.8333, 0.069], ["N", 0.0, 0.0, 0.069], ["N", 0.1667, 0.3333, 0.069], ["N", 0.3333, 0.6667, 0.069], ["N", 0.3333, 0.1667, 0.069], ["N", 0.5, 0.5, 0.069], ["N", 0.6667, 0.8333, 0.069], ["N", 0.5, 0.0, 0.069], ["N", 0.6667, 0.3333, 0.069], ["N", 0.8333, 0.6667, 0.069], ["N", 0.8333, 0.1667, 0.069], ["Ga", 0.0, 0.5, 0.1107], ["Ga", 0.1667, 0.8333, 0.1107], ["Ga", 0.0, 0.0, 0.1107], ["Ga", 0.1667, 0.3333, 0.1107], ["Ga", 0.3333, 0.6667, 0.1107], ["Ga", 0.3333, 0.1667, 0.1107], ["Ga", 0.5, 0.5, 0.1107], ["Ga", 0.6667, 0.8333, 0.1107], ["Ga", 0.5, 0.0, 0.1107], ["Ga", 0.6667, 0.3333, 0.1107], ["Ga", 0.8333, 0.6667, 0.1107], ["Ga", 0.8333, 0.1667, 0.1107], ["N", 0.1667, 0.6667, 0.1243], ["N", 0.3333, 1.0, 0.1243], ["N", 0.1667, 0.1667, 0.1243], ["N", 0.3333, 0.5, 0.1243], ["N", 0.5, 0.8333, 0.1243], ["N", 0.5, 0.3333, 0.1243], ["N", 0.6667, 0.6667, 0.1243], ["N", 0.8333, 1.0, 0.1243], ["N", 0.6667, 0.1667, 0.1243], ["N", 0.8333, 0.5, 0.1243], ["N", 0.0, 0.8333, 0.1243], ["N", 1.0, 0.3333, 0.1243], ["Ga", 0.1667, 0.6667, 0.166], ["Ga", 0.3333, 1.0, 0.166], ["Ga", 0.1667, 0.1667, 0.166], ["Ga", 0.3333, 0.5, 0.166], ["Ga", 0.5, 0.8333, 0.166], ["Ga", 0.5, 0.3333, 0.166], ["Ga", 0.6667, 0.6667, 0.166], ["Ga", 0.8333, 1.0, 0.166], ["Ga", 0.6667, 0.1667, 0.166], ["Ga", 0.8333, 0.5, 0.166], ["Ga", 0.0, 0.8333, 0.166], ["Ga", 1.0, 0.3333, 0.166], ["N", 0.0, 0.5, 0.1797], ["N", 0.1667, 0.8333, 0.1797], ["N", 0.0, 0.0, 0.1797], ["N", 0.1667, 0.3333, 0.1797], ["N", 0.3333, 0.6667, 0.1797], ["N", 0.3333, 0.1667, 0.1797], ["N", 0.5, 0.5, 0.1797], ["N", 0.6667, 0.8333, 0.1797], ["N", 0.5, 0.0, 0.1797], ["N", 0.6667, 0.3333, 0.1797], ["N", 0.8333, 0.6667, 0.1797], ["N", 0.8333, 0.1667, 0.1797], ["Ga", 0.0, 0.5, 0.2214], ["Ga", 0.1667, 0.8333, 0.2214], ["Ga", 0.0, 0.0, 0.2214], ["Ga", 0.1667, 0.3333, 0.2214], ["Ga", 0.3333, 0.6667, 0.2214], ["Ga", 0.3333, 0.1667, 0.2214], ["Ga", 0.5, 0.5, 0.2214], ["Ga", 0.6667, 0.8333, 0.2214], ["Ga", 0.5, 0.0, 0.2214], ["Ga", 0.6667, 0.3333, 0.2214], ["Ga", 0.8333, 0.6667, 0.2214], ["Ga", 0.8333, 0.1667, 0.2214], ["N", 0.1667, 0.6667, 0.235], ["N", 0.3333, 1.0, 0.235], ["N", 0.1667, 0.1667, 0.235], ["N", 0.3333, 0.5, 0.235], ["N", 0.5, 0.8333, 0.235], ["N", 0.5, 0.3333, 0.235], ["N", 0.6667, 0.6667, 0.235], ["N", 0.8333, 1.0, 0.235], ["N", 0.6667, 0.1667, 0.235], ["N", 0.8333, 0.5, 0.235], ["N", 0.0, 0.8333, 0.235], ["N", 1.0, 0.3333, 0.235], ["H", 0.3333, 1.0, 0.2568], ["H", 0.1667, 0.1667, 0.2568], ["H", 0.3333, 0.5, 0.2568], ["H", 0.5, 0.8333, 0.2568], ["H", 0.6667, 0.6667, 0.2568], ["H", 0.6667, 0.1667, 0.2568], ["H", 0.8333, 0.5, 0.2568], ["H", 0.0, 0.8333, 0.2568], ["H", 1.0, 0.3333, 0.2568], ["O", 0.1077, 0.1294, 0.6792], ["Si", 0.4778, 0.8892, 0.8092], ["O", 0.6659, 0.198, 0.7656], ["O", 0.3356, 0.5264, 0.9161], ["O", 0.5784, 0.4777, 0.8003], ["Si", 0.3322, 0.5111, 0.9492], ["Si", 0.9618, 0.3383, 0.7902], ["O", 0.0883, 0.2889, 0.7296], ["Si", 0.882, 0.8772, 0.7202], ["O", 0.2521, 0.3983, 0.6855], ["O", 0.3772, 0.7046, 0.8732], ["Si", 0.0057, 0.1563, 0.7503], ["Si", 0.2656, 0.257, 0.6783], ["Be", 0.9653, 0.4648, 0.7334], ["O", 0.5684, 0.4069, 0.6777], ["O", 0.0512, 0.8583, 0.9171], ["O", 0.8637, 0.1716, 0.8505], ["Si", 0.6591, 0.1988, 0.7316], ["Si", 0.6513, 0.6949, 0.9475], ["Be", 0.4063, 0.8286, 0.6488], ["O", 0.3182, 0.8543, 0.815], ["Si", 0.5323, 0.6644, 0.6483], ["Si", 0.9364, 0.5732, 0.6581], ["O", 0.8277, 0.2962, 0.7226], ["O", 0.0487, 0.7524, 0.8292], ["O", 0.5182, 0.7921, 0.8272], ["O", 0.8489, 0.2022, 0.9591], ["O", 0.5931, 0.6913, 0.7796], ["O", 0.8695, 0.6365, 0.6372], ["O", 0.2582, 0.8365, 0.7142], ["O", 0.0873, 0.3999, 0.8121], ["Si", 0.0244, 0.9811, 0.6624], ["O", 0.1143, 0.5235, 0.7137], ["O", 0.4444, 0.2855, 0.7589], ["O", 0.1153, 0.1307, 0.7676], ["O", 0.1755, 0.6436, 0.9174], ["O", 0.899, 0.0241, 0.7314], ["O", 0.6012, 0.0483, 0.8142], ["O", 0.2924, 0.5977, 0.7803], ["Si", 0.1215, 0.3887, 0.7026], ["Si", 0.5366, 0.9032, 0.9442], ["Si", 0.5609, 0.6493, 0.7153], ["Si", 0.1614, 0.1169, 0.7998], ["O", 0.1383, 0.3531, 0.6333], ["O", 0.8177, 0.6367, 0.7736], ["O", 0.5376, 0.2372, 0.808], ["O", 0.4135, 0.0561, 0.6773], ["Be", 0.9484, 0.7407, 0.898], ["O", 0.9834, 0.3194, 0.6793], ["O", 0.6489, 0.46, 0.8908], ["Be", 0.8506, 0.3033, 0.845], ["Si", 0.4554, 0.659, 0.8494], ["O", 0.2353, 0.3615, 0.9635], ["O", 0.0728, 0.6908, 0.6753], ["Si", 0.7761, 0.1885, 0.929], ["O", 0.8181, 0.3039, 0.8095], ["O", 0.949, 0.0021, 0.6353], ["O", 0.4001, 0.6833, 0.6365], ["O", 0.7845, 0.7092, 0.9638], ["Si", 0.1688, 0.9284, 0.9409], ["O", 0.849, 0.2098, 0.6326], ["O", 0.593, 0.6584, 0.8624], ["O", 0.2614, 0.8137, 0.6346], ["Be", 0.1718, 0.829, 0.6579], ["O", 0.9151, 0.583, 0.9055], ["O", 0.1399, 0.0185, 0.9666], ["Be", 0.1266, 0.6874, 0.7076], ["Be", 0.306, 0.6428, 0.905], ["O", 0.3266, 0.0272, 0.9304], ["O", 0.6685, 0.7962, 0.6355], ["O", 0.4473, 0.931, 0.9676], ["O", 0.0451, 0.0929, 0.8225], ["Be", 0.1842, 0.6664, 0.9508], ["O", 0.654, 0.6877, 0.9145], ["O", 0.533, 0.9988, 0.6353], ["Be", 0.4965, 0.3771, 0.65], ["O", 0.5145, 0.5183, 0.634], ["O", 0.4855, 0.8563, 0.7757], ["O", 0.5439, 0.0413, 0.7224], ["O", 0.4524, 0.8093, 0.9181], ["O", 0.5518, 0.2455, 0.632], ["O", 0.6018, 0.9784, 0.8743], ["O", 0.8173, 0.9443, 0.8595], ["Be", 0.8338, 0.309, 0.6886], ["O", 0.9748, 0.6147, 0.7304], ["O", 0.6093, 0.0683, 0.933], ["Si", 0.4594, 0.7029, 0.7677], ["Be", 0.6292, 0.5872, 0.8895], ["Si", 0.6942, 0.6378, 0.7939], ["Be", 0.6719, 0.37, 0.6868], ["Si", 0.7659, 0.047, 0.8743], ["O", 0.7212, 0.7585, 0.7233], ["O", 0.8383, 0.458, 0.6812], ["O", 0.4969, 0.1993, 0.971], ["O", 0.3112, 0.2586, 0.806], ["O", 0.993, 0.4834, 0.6368], ["O", 0.1705, 0.8029, 0.9615], ["O", 0.8175, 0.3882, 0.8637], ["Si", 0.7797, 0.4373, 0.8931], ["Si", 0.9937, 0.3315, 0.6443], ["O", 0.129, 0.933, 0.6498], ["O", 0.5271, 0.5002, 0.7279], ["O", 0.3348, 0.2609, 0.6471], ["O", 0.3063, 0.6344, 0.9644], ["O", 0.9205, 0.1948, 0.7738], ["Si", 0.4775, 0.3375, 0.7254], ["Be", 0.4585, 0.0818, 0.9477], ["O", 0.3507, 0.5228, 0.8324], ["O", 0.1085, 0.7316, 0.7765], ["O", 0.6121, 0.3113, 0.7203], ["O", 0.7837, 0.7281, 0.8214], ["Be", 0.926, 0.0718, 0.84], ["Be", 0.911, 0.7301, 0.8397], ["Si", 0.466, 0.3181, 0.7926], ["O", 0.0075, 0.4637, 0.7667], ["O", 0.8311, 0.1186, 0.9051], ["Be", 0.7567, 0.7755, 0.8558], ["O", 0.8667, 0.7386, 0.8701], ["O", 0.501, 0.5618, 0.962], ["O", 0.4467, 0.8437, 0.6803], ["Be", 0.2462, 0.4948, 0.81], ["O", 0.3389, 0.2404, 0.7072], ["O", 0.922, 0.877, 0.6873], ["Be", 0.4818, 0.8494, 0.8866], ["Si", 0.5472, 0.1281, 0.6555], ["Si", 0.1674, 0.8364, 0.8069], ["O", 0.1897, 0.986, 0.798], ["Si", 0.9641, 0.7067, 0.7559], ["Be", 0.1509, 0.6035, 0.7731], ["O", 0.0236, 0.5359, 0.9579], ["Be", 0.0199, 0.5664, 0.9248], ["Si", 0.6508, 0.1956, 0.7992], ["O", 0.5336, 0.6485, 0.6821], ["O", 0.7735, 0.325, 0.9178], ["Si", 0.4113, 0.9374, 0.7006], ["O", 0.6342, 0.8385, 0.9587], ["O", 0.6815, 0.2146, 0.676], ["O", 0.4569, 0.6855, 0.7336], ["O", 0.9815, 0.847, 0.7416]]}, "structure_after_r2scan": {"lattice_angstrom": [[9.567, 5.524, 0.0], [-9.567, 5.524, 0.0], [0.0, 0.0, 46.928]], "sites_fractional": [["Ga", 0.0, 0.4985, 0.5952], ["Ga", 0.1796, 0.835, 0.6001], ["Ga", 0.0, 0.9998, 0.6002], ["Ga", 0.1692, 0.3343, 0.5971], ["Ga", 0.3375, 0.6666, 0.5979], ["Ga", 0.3467, 0.1732, 0.5997], ["Ga", 0.5051, 0.508, 0.5946], ["Ga", 0.6735, 0.8361, 0.5981], ["Ga", 0.5053, 0.9988, 0.597], ["Ga", 0.655, 0.3205, 0.5972], ["Ga", 0.8389, 0.6639, 0.5996], ["Ga", 0.8355, 0.1665, 0.5956], ["N", 0.169, 0.6645, 0.5842], ["N", 0.339, 0.0046, 0.585], ["N", 0.1732, 0.1663, 0.5866], ["N", 0.3343, 0.5009, 0.5834], ["N", 0.5034, 0.8325, 0.5835], ["N", 0.5006, 0.3392, 0.5831], ["N", 0.6779, 0.6705, 0.5838], ["N", 0.8362, 0.0007, 0.5835], ["N", 0.6678, 0.1646, 0.5829], ["N", 0.8275, 0.4911, 0.585], ["N", 0.0078, 0.8337, 0.5868], ["N", 0.0029, 0.3345, 0.5822], ["Ga", 0.1676, 0.667, 0.5426], ["Ga", 0.3337, 0.0007, 0.5431], ["Ga", 0.1676, 0.1661, 0.5437], ["Ga", 0.3327, 0.5003, 0.5422], ["Ga", 0.5008, 0.8333, 0.5425], ["Ga", 0.4994, 0.3336, 0.5419], ["Ga", 0.6694, 0.6682, 0.5425], ["Ga", 0.8334, 0.9996, 0.5425], ["Ga", 0.6668, 0.1663, 0.5419], ["Ga", 0.8317, 0.4988, 0.5428], ["Ga", 0.0013, 0.8337, 0.5441], ["Ga", 0.0004, 0.3335, 0.5416], ["N", 0.0, 0.5, 0.5289], ["N", 0.1667, 0.8333, 0.5289], ["N", 0.0, 0.0, 0.5289], ["N", 0.1667, 0.3333, 0.5289], ["N", 0.3333, 0.6667, 0.5289], ["N", 0.3333, 0.1667, 0.5289], ["N", 0.5, 0.5, 0.5289], ["N", 0.6667, 0.8333, 0.5289], ["N", 0.5, 0.0, 0.5289], ["N", 0.6667, 0.3333, 0.5289], ["N", 0.8333, 0.6667, 0.5289], ["N", 0.8333, 0.1667, 0.5289], ["Ga", 0.0, 0.5, 0.4872], ["Ga", 0.1667, 0.8333, 0.4872], ["Ga", 0.0, 0.0, 0.4872], ["Ga", 0.1667, 0.3333, 0.4872], ["Ga", 0.3333, 0.6667, 0.4872], ["Ga", 0.3333, 0.1667, 0.4872], ["Ga", 0.5, 0.5, 0.4872], ["Ga", 0.6667, 0.8333, 0.4872], ["Ga", 0.5, 0.0, 0.4872], ["Ga", 0.6667, 0.3333, 0.4872], ["Ga", 0.8333, 0.6667, 0.4872], ["Ga", 0.8333, 0.1667, 0.4872], ["N", 0.1667, 0.6667, 0.4736], ["N", 0.3333, 1.0, 0.4736], ["N", 0.1667, 0.1667, 0.4736], ["N", 0.3333, 0.5, 0.4736], ["N", 0.5, 0.8333, 0.4736], ["N", 0.5, 0.3333, 0.4736], ["N", 0.6667, 0.6667, 0.4736], ["N", 0.8333, 1.0, 0.4736], ["N", 0.6667, 0.1667, 0.4736], ["N", 0.8333, 0.5, 0.4736], ["N", 0.0, 0.8333, 0.4736], ["N", 1.0, 0.3333, 0.4736], ["Ga", 0.1667, 0.6667, 0.4319], ["Ga", 0.3333, 1.0, 0.4319], ["Ga", 0.1667, 0.1667, 0.4319], ["Ga", 0.3333, 0.5, 0.4319], ["Ga", 0.5, 0.8333, 0.4319], ["Ga", 0.5, 0.3333, 0.4319], ["Ga", 0.6667, 0.6667, 0.4319], ["Ga", 0.8333, 1.0, 0.4319], ["Ga", 0.6667, 0.1667, 0.4319], ["Ga", 0.8333, 0.5, 0.4319], ["Ga", 0.0, 0.8333, 0.4319], ["Ga", 1.0, 0.3333, 0.4319], ["N", 0.0, 0.5, 0.4182], ["N", 0.1667, 0.8333, 0.4182], ["N", 0.0, 0.0, 0.4182], ["N", 0.1667, 0.3333, 0.4182], ["N", 0.3333, 0.6667, 0.4182], ["N", 0.3333, 0.1667, 0.4182], ["N", 0.5, 0.5, 0.4182], ["N", 0.6667, 0.8333, 0.4182], ["N", 0.5, 0.0, 0.4182], ["N", 0.6667, 0.3333, 0.4182], ["N", 0.8333, 0.6667, 0.4182], ["N", 0.8333, 0.1667, 0.4182], ["Ga", 0.0, 0.5, 0.3765], ["Ga", 0.1667, 0.8333, 0.3765], ["Ga", 0.0, 0.0, 0.3765], ["Ga", 0.1667, 0.3333, 0.3765], ["Ga", 0.3333, 0.6667, 0.3765], ["Ga", 0.3333, 0.1667, 0.3765], ["Ga", 0.5, 0.5, 0.3765], ["Ga", 0.6667, 0.8333, 0.3765], ["Ga", 0.5, 0.0, 0.3765], ["Ga", 0.6667, 0.3333, 0.3765], ["Ga", 0.8333, 0.6667, 0.3765], ["Ga", 0.8333, 0.1667, 0.3765], ["N", 0.1667, 0.6667, 0.3629], ["N", 0.3333, 1.0, 0.3629], ["N", 0.1667, 0.1667, 0.3629], ["N", 0.3333, 0.5, 0.3629], ["N", 0.5, 0.8333, 0.3629], ["N", 0.5, 0.3333, 0.3629], ["N", 0.6667, 0.6667, 0.3629], ["N", 0.8333, 1.0, 0.3629], ["N", 0.6667, 0.1667, 0.3629], ["N", 0.8333, 0.5, 0.3629], ["N", 0.0, 0.8333, 0.3629], ["N", 1.0, 0.3333, 0.3629], ["H", 0.3333, 1.0, 0.3411], ["H", 0.1667, 0.1667, 0.3411], ["H", 0.3333, 0.5, 0.3411], ["H", 0.5, 0.8333, 0.3411], ["H", 0.6667, 0.6667, 0.3411], ["H", 0.6667, 0.1667, 0.3411], ["H", 0.8333, 0.5, 0.3411], ["H", 0.0, 0.8333, 0.3411], ["H", 1.0, 0.3333, 0.3411], ["Ga", 0.9939, 0.4993, 0.9963], ["Ga", 0.1633, 0.8292, 0.0004], ["Ga", 0.0182, 1.0, 0.9977], ["Ga", 0.1701, 0.3347, 0.0005], ["Ga", 0.3282, 0.6656, 0.0037], ["Ga", 0.3351, 0.1627, 0.9965], ["Ga", 0.4957, 0.5053, 0.0032], ["Ga", 0.6672, 0.8385, 0.0028], ["Ga", 0.4924, 0.9961, 0.0043], ["Ga", 0.6397, 0.3135, 0.9986], ["Ga", 0.8234, 0.6658, 0.9995], ["Ga", 0.8364, 0.172, 0.9979], ["N", 0.1592, 0.6623, 0.0145], ["N", 0.3258, 0.9975, 0.0148], ["N", 0.1713, 0.1695, 0.0135], ["N", 0.3309, 0.5018, 0.0161], ["N", 0.4993, 0.8307, 0.0159], ["N", 0.4924, 0.3384, 0.0144], ["N", 0.6623, 0.6703, 0.0154], ["N", 0.8426, 0.004, 0.0103], ["N", 0.6664, 0.163, 0.0135], ["N", 0.8189, 0.4909, 0.0097], ["N", 0.9941, 0.8259, 0.0134], ["N", 0.0011, 0.3366, 0.0121], ["Ga", 0.1646, 0.6659, 0.0554], ["Ga", 0.331, 0.0002, 0.0557], ["Ga", 0.1683, 0.1673, 0.0547], ["Ga", 0.3328, 0.4996, 0.0565], ["Ga", 0.4998, 0.8325, 0.0567], ["Ga", 0.4985, 0.3333, 0.0554], ["Ga", 0.6663, 0.6668, 0.0563], ["Ga", 0.8366, 0.002, 0.0542], ["Ga", 0.6678, 0.1672, 0.0553], ["Ga", 0.8314, 0.4984, 0.0535], ["Ga", 0.9993, 0.8326, 0.0549], ["Ga", 0.0009, 0.3349, 0.0542], ["N", 0.0, 0.5, 0.069], ["N", 0.1667, 0.8333, 0.069], ["N", 0.0, 0.0, 0.069], ["N", 0.1667, 0.3333, 0.069], ["N", 0.3333, 0.6667, 0.069], ["N", 0.3333, 0.1667, 0.069], ["N", 0.5, 0.5, 0.069], ["N", 0.6667, 0.8333, 0.069], ["N", 0.5, 0.0, 0.069], ["N", 0.6667, 0.3333, 0.069], ["N", 0.8333, 0.6667, 0.069], ["N", 0.8333, 0.1667, 0.069], ["Ga", 0.0, 0.5, 0.1107], ["Ga", 0.1667, 0.8333, 0.1107], ["Ga", 0.0, 0.0, 0.1107], ["Ga", 0.1667, 0.3333, 0.1107], ["Ga", 0.3333, 0.6667, 0.1107], ["Ga", 0.3333, 0.1667, 0.1107], ["Ga", 0.5, 0.5, 0.1107], ["Ga", 0.6667, 0.8333, 0.1107], ["Ga", 0.5, 0.0, 0.1107], ["Ga", 0.6667, 0.3333, 0.1107], ["Ga", 0.8333, 0.6667, 0.1107], ["Ga", 0.8333, 0.1667, 0.1107], ["N", 0.1667, 0.6667, 0.1243], ["N", 0.3333, 1.0, 0.1243], ["N", 0.1667, 0.1667, 0.1243], ["N", 0.3333, 0.5, 0.1243], ["N", 0.5, 0.8333, 0.1243], ["N", 0.5, 0.3333, 0.1243], ["N", 0.6667, 0.6667, 0.1243], ["N", 0.8333, 1.0, 0.1243], ["N", 0.6667, 0.1667, 0.1243], ["N", 0.8333, 0.5, 0.1243], ["N", 0.0, 0.8333, 0.1243], ["N", 1.0, 0.3333, 0.1243], ["Ga", 0.1667, 0.6667, 0.166], ["Ga", 0.3333, 1.0, 0.166], ["Ga", 0.1667, 0.1667, 0.166], ["Ga", 0.3333, 0.5, 0.166], ["Ga", 0.5, 0.8333, 0.166], ["Ga", 0.5, 0.3333, 0.166], ["Ga", 0.6667, 0.6667, 0.166], ["Ga", 0.8333, 1.0, 0.166], ["Ga", 0.6667, 0.1667, 0.166], ["Ga", 0.8333, 0.5, 0.166], ["Ga", 0.0, 0.8333, 0.166], ["Ga", 1.0, 0.3333, 0.166], ["N", 0.0, 0.5, 0.1797], ["N", 0.1667, 0.8333, 0.1797], ["N", 0.0, 0.0, 0.1797], ["N", 0.1667, 0.3333, 0.1797], ["N", 0.3333, 0.6667, 0.1797], ["N", 0.3333, 0.1667, 0.1797], ["N", 0.5, 0.5, 0.1797], ["N", 0.6667, 0.8333, 0.1797], ["N", 0.5, 0.0, 0.1797], ["N", 0.6667, 0.3333, 0.1797], ["N", 0.8333, 0.6667, 0.1797], ["N", 0.8333, 0.1667, 0.1797], ["Ga", 0.0, 0.5, 0.2214], ["Ga", 0.1667, 0.8333, 0.2214], ["Ga", 0.0, 0.0, 0.2214], ["Ga", 0.1667, 0.3333, 0.2214], ["Ga", 0.3333, 0.6667, 0.2214], ["Ga", 0.3333, 0.1667, 0.2214], ["Ga", 0.5, 0.5, 0.2214], ["Ga", 0.6667, 0.8333, 0.2214], ["Ga", 0.5, 0.0, 0.2214], ["Ga", 0.6667, 0.3333, 0.2214], ["Ga", 0.8333, 0.6667, 0.2214], ["Ga", 0.8333, 0.1667, 0.2214], ["N", 0.1667, 0.6667, 0.235], ["N", 0.3333, 1.0, 0.235], ["N", 0.1667, 0.1667, 0.235], ["N", 0.3333, 0.5, 0.235], ["N", 0.5, 0.8333, 0.235], ["N", 0.5, 0.3333, 0.235], ["N", 0.6667, 0.6667, 0.235], ["N", 0.8333, 1.0, 0.235], ["N", 0.6667, 0.1667, 0.235], ["N", 0.8333, 0.5, 0.235], ["N", 0.0, 0.8333, 0.235], ["N", 1.0, 0.3333, 0.235], ["H", 0.3333, 1.0, 0.2568], ["H", 0.1667, 0.1667, 0.2568], ["H", 0.3333, 0.5, 0.2568], ["H", 0.5, 0.8333, 0.2568], ["H", 0.6667, 0.6667, 0.2568], ["H", 0.6667, 0.1667, 0.2568], ["H", 0.8333, 0.5, 0.2568], ["H", 0.0, 0.8333, 0.2568], ["H", 1.0, 0.3333, 0.2568], ["O", 0.1005, 0.1367, 0.6826], ["Si", 0.4672, 0.8861, 0.809], ["O", 0.6509, 0.2006, 0.7661], ["O", 0.3308, 0.5233, 0.916], ["O", 0.573, 0.4788, 0.8054], ["Si", 0.329, 0.5077, 0.9491], ["Si", 0.9483, 0.34, 0.7911], ["O", 0.0784, 0.2972, 0.7319], ["Si", 0.871, 0.8834, 0.7214], ["O", 0.2446, 0.408, 0.6886], ["O", 0.3679, 0.7029, 0.8736], ["Si", 0.9975, 0.1619, 0.752], ["Si", 0.2576, 0.2662, 0.6818], ["Be", 0.9497, 0.4669, 0.7338], ["O", 0.5827, 0.4255, 0.6745], ["O", 0.0452, 0.8563, 0.9173], ["O", 0.8519, 0.1691, 0.8507], ["Si", 0.6456, 0.1977, 0.732], ["Si", 0.6477, 0.6931, 0.9475], ["Be", 0.391, 0.8277, 0.6494], ["O", 0.308, 0.8532, 0.8145], ["Si", 0.5256, 0.6741, 0.6487], ["Si", 0.9323, 0.5735, 0.6588], ["O", 0.8128, 0.2917, 0.7226], ["O", 0.0408, 0.7572, 0.8297], ["O", 0.507, 0.7905, 0.8277], ["O", 0.8445, 0.2029, 0.9594], ["O", 0.5738, 0.6794, 0.7807], ["O", 0.8692, 0.6385, 0.6373], ["O", 0.2456, 0.8388, 0.7167], ["O", 0.0724, 0.4033, 0.8135], ["Si", 0.0205, 0.991, 0.6646], ["O", 0.0999, 0.5273, 0.715], ["O", 0.443, 0.3004, 0.7623], ["O", 0.1107, 0.1408, 0.7691], ["O", 0.1691, 0.6399, 0.9175], ["O", 0.8924, 0.0311, 0.7329], ["O", 0.5912, 0.045, 0.8137], ["O", 0.2759, 0.5955, 0.781], ["Si", 0.1101, 0.3938, 0.7044], ["Si", 0.5324, 0.9007, 0.9446], ["Si", 0.5525, 0.6525, 0.7157], ["Si", 0.1531, 0.1187, 0.8011], ["O", 0.1354, 0.3541, 0.6344], ["O", 0.8026, 0.6342, 0.7748], ["O", 0.5263, 0.2339, 0.8102], ["O", 0.4012, 0.0545, 0.6781], ["Be", 0.9401, 0.7386, 0.8984], ["O", 0.976, 0.3193, 0.6804], ["O", 0.6409, 0.4585, 0.8916], ["Be", 0.842, 0.3027, 0.8454], ["Si", 0.4449, 0.657, 0.8497], ["O", 0.2327, 0.3586, 0.9636], ["O", 0.0645, 0.694, 0.6765], ["Si", 0.7705, 0.1875, 0.9293], ["O", 0.8043, 0.3033, 0.8103], ["O", 0.9514, 0.0135, 0.6364], ["O", 0.3918, 0.6885, 0.6367], ["O", 0.78, 0.7048, 0.9637], ["Si", 0.1644, 0.9256, 0.9408], ["O", 0.8466, 0.2133, 0.6332], ["O", 0.5827, 0.6565, 0.8628], ["O", 0.2471, 0.8144, 0.6352], ["Be", 0.1594, 0.8311, 0.6585], ["O", 0.9069, 0.5815, 0.9064], ["O", 0.1369, 0.0158, 0.9667], ["Be", 0.1155, 0.6913, 0.7087], ["Be", 0.299, 0.6387, 0.9052], ["O", 0.3224, 0.0233, 0.9304], ["O", 0.6634, 0.8049, 0.6363], ["O", 0.4423, 0.9265, 0.968], ["O", 0.0338, 0.0891, 0.8233], ["Be", 0.1795, 0.6624, 0.9509], ["O", 0.6498, 0.6877, 0.9146], ["O", 0.5198, 0.9901, 0.6365], ["Be", 0.4821, 0.3993, 0.6526], ["O", 0.5045, 0.5286, 0.6338], ["O", 0.4757, 0.8512, 0.7756], ["O", 0.5325, 0.0399, 0.7227], ["O", 0.4487, 0.8069, 0.9186], ["O", 0.5243, 0.2219, 0.6293], ["O", 0.5916, 0.9783, 0.8749], ["O", 0.8071, 0.9425, 0.8604], ["Be", 0.8221, 0.3049, 0.6886], ["O", 0.9568, 0.6149, 0.7312], ["O", 0.6048, 0.066, 0.9339], ["Si", 0.4436, 0.6952, 0.7683], ["Be", 0.6219, 0.5859, 0.8897], ["Si", 0.6822, 0.6369, 0.7957], ["Be", 0.6659, 0.3704, 0.6857], ["Si", 0.7556, 0.0458, 0.8747], ["O", 0.7078, 0.7717, 0.7245], ["O", 0.8353, 0.4566, 0.6817], ["O", 0.4944, 0.1969, 0.971], ["O", 0.3019, 0.2586, 0.8088], ["O", 0.9928, 0.4864, 0.6377], ["O", 0.1659, 0.7998, 0.9614], ["O", 0.8127, 0.389, 0.8645], ["Si", 0.772, 0.4359, 0.8937], ["Si", 0.9913, 0.3335, 0.6452], ["O", 0.1261, 0.9432, 0.6531], ["O", 0.5365, 0.5085, 0.7274], ["O", 0.3305, 0.2766, 0.6517], ["O", 0.3018, 0.6305, 0.9644], ["O", 0.9087, 0.1956, 0.7754], ["Si", 0.4728, 0.3438, 0.729], ["Be", 0.4539, 0.079, 0.9479], ["O", 0.338, 0.5216, 0.8327], ["O", 0.0941, 0.7313, 0.7769], ["O", 0.5972, 0.3086, 0.7203], ["O", 0.776, 0.7343, 0.8222], ["Be", 0.9159, 0.0701, 0.8409], ["Be", 0.9034, 0.7343, 0.8403], ["Si", 0.4586, 0.3216, 0.7965], ["O", 0.9911, 0.4637, 0.7674], ["O", 0.824, 0.1174, 0.9053], ["Be", 0.7471, 0.775, 0.8563], ["O", 0.8571, 0.7371, 0.8709], ["O", 0.4977, 0.5598, 0.9619], ["O", 0.4242, 0.8367, 0.6814], ["Be", 0.2311, 0.4961, 0.811], ["O", 0.3358, 0.2533, 0.7102], ["O", 0.9123, 0.8843, 0.6886], ["Be", 0.4727, 0.8479, 0.8871], ["Si", 0.5305, 0.1221, 0.6554], ["Si", 0.1579, 0.8384, 0.8069], ["O", 0.182, 0.9885, 0.7979], ["Si", 0.9481, 0.7066, 0.7569], ["Be", 0.1358, 0.6033, 0.7734], ["O", 0.0195, 0.533, 0.9582], ["Be", 0.0139, 0.5658, 0.9252], ["Si", 0.6384, 0.1937, 0.7998], ["O", 0.5252, 0.653, 0.6824], ["O", 0.7644, 0.3224, 0.9184], ["Si", 0.396, 0.9356, 0.7017], ["O", 0.6306, 0.8361, 0.9591], ["O", 0.6685, 0.2176, 0.6746], ["O", 0.4387, 0.6727, 0.7344], ["O", 0.9654, 0.8479, 0.7432]]}, "definitions": "The barrier for holes is the channel's valence edge less the insulator's, and that for electrons is the insulator's conduction edge less the channel's. By our own rule, the glass's valence edge passes over one filled level for every 20 anions, which in oxides usually puts it 0.2 to 0.7 eV under the highest, and with nitrogen can put it further. Its conduction edge passes over up to as many empty levels that are spread over fewer than ten atoms.", "run_times": ["r²SCAN and HSE06 on the channel's crystal (4 atoms): 11 s on 16 vCPUs (Intel Xeon).", "melt, quench and vibrations of the glass with PET-MAD, 6 runs (125 atoms): 1,884 to 1,982 s each on 4 vCPUs (AMD EPYC).", "r²SCAN relaxation of the glass in the DFT code, 6 runs (125 atoms): 118 to 364 s each on 16 vCPUs (AMD EPYC).", "levels of the glass in the DFT code, once with HSE06 and twice with dielectric-dependent PBE0, 6 runs (125 atoms): 246 to 397 s each on 16 vCPUs (AMD EPYC, Intel Xeon).", "melt and quench of the insulator on the channel with PET-MAD, 10 runs (307 atoms): 826 to 3,410 s each on 16 vCPUs (AMD EPYC, Intel Xeon).", "r²SCAN relaxation of the stack in the DFT code, 10 runs (397 atoms): 290 to 1,645 s each on 16 vCPUs (AMD EPYC, Intel Xeon)."]}